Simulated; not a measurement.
{"formula": "RbCeAuS3", "space_group": "Cmcm", "property": "relaxed structure and formation energy", "method": {"name": "r²SCAN+rVV10", "program": "dft", "known_error": "On compounds with a large volume per atom in our tests, it missed measured formation enthalpies by 0.06 eV per atom and volumes by 1.7% on average. Its competing phases and elements may have used any of our builds. Put on one zero, their energies agreed within 0.13 meV per atom in nine of ten, but about one magnetic run in fifty ended in another state."}, "notes": ["A learned potential took the relaxation's first steps, and DFT finished it. No distortion of lower symmetry was looked for, except any that an order of spins or orbitals brings, so the crystal may be unstable against one.", "The values with spin–orbit coupling rest on a further run, with no atom moved. All the others leave it out.", "The hull is built from a list of measured and predicted phases of these elements, in the same method. Most of those were relaxed by a learned potential and then loosely by DFT, which in a few left the potential's cell as it was.", "In our tests the cohesive energies of 22 transition metals missed by 0.4 eV per atom on average, and a compound carries its elements' errors in proportion.", "A label such as S1 counts that element's sites, in the structure's order.", "The formation energy is relative to bcc Rb, fcc Ce, fcc Au and orthorhombic S₈.", "Our list of phases has no other structure of this formula, so none was compared.", "r²SCAN leaves the 4f electron of trivalent Ce at the Fermi level, which can make an insulator a metal. A partly filled 4f shell has several states in r²SCAN, and a calculation can end in one that is up to 0.1 eV per atom above the lowest.", "With spin–orbit coupling a gap in r²SCAN+rVV10 is usually too narrow, so it needn't be nearer the real one than the gap without."], "caution": "Some of these results are doubtful; see the notes after them.", "structure": {"cell": {"a": 4.107, "b": 14.385, "c": 10.437}, "sites": [["Rb", "4c", 0, 0.2591, 0.25], ["Ce", "4a", 0, 0, 0], ["Au", "4c", 0, 0.5515, 0.25], ["S", "4c", 0, 0.9398, 0.25], ["S", "8f", 0, 0.3749, 0.542]], "relaxed_in": "r²SCAN+rVV10", "before_relaxation": {"source": "a calculated one from the Alexandria database", "space_group": "Cmcm", "cell": {"a": 4.156, "b": 14.852, "c": 10.539}, "sites": [["Rb", "4c", 0, 0.2591, 0.25], ["Ce", "4a", 0, 0, 0], ["Au", "4c", 0, 0.5482, 0.25], ["S", "4c", 0, 0.941, 0.25], ["S", "8f", 0, 0.3795, 0.542]]}}, "values": {"formation_energy_eV_per_atom": -1.476, "energy_above_hull_meV_per_atom": 5, "cohesive_energy_eV_per_atom": 4.51, "band_gap_eV": 0.94, "gap_is_direct": false, "least_direct_gap_eV": 0.96, "density_g_per_cm3": 5.59, "volume_Å3_per_atom": 25.69, "magnetic_order": "none", "formation_energy_with_spin_orbit_eV_per_atom": -1.478, "band_gap_with_spin_orbit_eV": 0.79, "least_direct_gap_with_spin_orbit_eV": 0.84, "dimensions_of_bonding": 3, "is_polar": false, "nearest_neighbours_Å": {"Au–S": 2.42, "Ce–S": 2.75, "Rb–S": 3.31}, "neighbours": {"Rb": "8 S (2 at 3.31, 2 at 3.47 and 4 at 3.56 Å)", "Ce": "6 S (2 at 2.75 and 4 at 2.76 Å) and 4 Au at 3.40 Å [CeS₆ octahedron, angles 84 to 96°]", "Au": "4 S (2 at 2.42 and 2 at 2.61 Å) and 4 Ce at 3.40 Å [AuS₄ tetrahedron, angles 104 to 128°]", "S1": "2 Au at 2.61 Å, 2 Ce at 2.75 Å and 2 Rb at 3.31 Å", "S2": "1 Au at 2.42 Å, 2 Ce at 2.76 Å and 3 Rb (1 at 3.47 and 2 at 3.56 Å)"}, "shortest_distances_of_other_pairs_Å": {"Rb–Au": 3.62}, "lowest_mixture_of_other_formulas": [{"formula": "Rb4Au6S5", "space_group": "P-62c", "share_of_atoms": 0.417, "formation_energy_eV_per_atom": -0.715, "structure_is_from": "the Materials Project"}, {"formula": "RbCe2S6", "space_group": "Immm", "share_of_atoms": 0.25, "formation_energy_eV_per_atom": -1.725, "structure_is_by_analogy": true}, {"formula": "Ce3S5", "space_group": "Pnma", "share_of_atoms": 0.222, "formation_energy_eV_per_atom": -2.321, "structure_is_by_analogy": true}, {"formula": "RbCeS2", "space_group": "R-3m", "share_of_atoms": 0.111, "formation_energy_eV_per_atom": -2.128, "structure_is_from": "the Materials Project"}], "energy_above_that_mixture_meV_per_atom": 5}, "notes_on_the_results": {"notes": ["Through its 6 S, Ce shares edges with 2 Ce and 4 Au, and corners with 2 Ce (Ce–S–Ce 143°). Through its 4 S, Au shares edges with 4 Ce, and corners with 2 Au (Au–S–Au 104°). That count leaves out Rb.", "No moments survive from a start with parallel spins.", "The band gap is indirect, from the zone-boundary point k = (0, 1, 0) to the zone-boundary point k = (0.5, 0.5, 0). The least direct gap lies at the zone-boundary point k = (0, 1, 0). Here k is in the reciprocal axes of the conventional cell.", "At its size, the gap in r²SCAN+rVV10 is typically 20 to 40% too narrow, by our tests, and can be under half the real one.", "Its Ce comes out tetravalent, with no moment, which is doubtful in a compound without N, O, F or Cl: in our tests Ce was trivalent in all 30 such compounds that had a gap and a measured structure, though most of their formulas ask for that. So the real crystal, if it exists, may have moments on Ce, and then a narrower gap or none, whatever the method's usual error."]}, "run_times": {"relaxation_and_ground_state": ["The learned potential PET-MAD, first guess at the structure, which DFT may not use (12 atoms): 10 s on 4 vCPUs (Intel Xeon).", "r²SCAN+rVV10 single point, 3 runs (12 atoms): from 15 s (48 k-points) to 28 s (144 k-points) on 4 vCPUs (Intel Xeon), summing to 68 s.", "r²SCAN+rVV10 single point (12 atoms, 192 k-points): 15 s on 16 vCPUs (Intel Xeon).", "r²SCAN+rVV10 relaxation (12 atoms, 81 k-points, 7 steps): 25 s on 16 vCPUs (Intel Xeon).", "r²SCAN+rVV10 single point with band energies (12 atoms, 96 k-points, bands at 100 k-points): 20 s on 16 vCPUs (Intel Xeon).", "r²SCAN+rVV10 single point with band energies (12 atoms, 96 k-points, bands at 19 k-points): 20 s on 4 vCPUs (Intel Xeon).", "r²SCAN+rVV10+SOC single point with band energies, 2 runs (12 atoms, 48 k-points): 21 s (bands at 11 k-points) and 26 s (with a search for the band edges over many further k-points) on 16 vCPUs (Intel Xeon).", "Together these used 35 vCPU-minutes."]}}